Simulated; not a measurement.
{"formula": "MnGeF6", "space_group": "P2_1/c", "property": "relaxed structure and formation energy", "method": {"name": "r²SCAN+U (U = 1.7 eV on Mn)", "program": "dft", "known_error": "On oxides and halides with a U in our tests, it missed measured formation enthalpies by 0.03 eV per atom and volumes by 1% on average. Its competing phases and elements may have used any of our builds. Put on one zero, their energies agreed within 0.13 meV per atom in nine of ten, but about one magnetic run in fifty ended in another state."}, "notes": ["A learned potential took the relaxation's first steps, and DFT finished it. No distortion of lower symmetry was looked for, except any that an order of spins or orbitals brings, so the crystal may be unstable against one.", "The hull is built from a list of measured and predicted phases of these elements, in the same method. Most of those were relaxed by a learned potential and then loosely by DFT, which in a few left the potential's cell as it was.", "The energies of the metals with a U, and of O₂, F₂ and Cl₂, each have a shift that is fitted to measured formation enthalpies.", "In our tests on fluorides of Cr and Co, the method favoured the metal's higher valence by about 0.2 eV per metal atom, which bears on the energy above the hull.", "A label such as F1 counts that element's sites, in the structure's order.", "The formation energy is relative to Mn's fitted energy, diamond Ge and F₂'s fitted energy.", "In our tests on five chlorides and bromides, the gap in r²SCAN with a U was up to 1.5 eV too narrow. We have tested no fluoride, whose gap may be several eV too narrow.", "r²SCAN+U can choose the wrong magnetic order, or give one to a crystal that really has none."], "values": {"formation_energy_eV_per_atom": -2.818, "energy_above_hull_meV_per_atom": 0, "band_gap_eV": 4.03, "gap_is_direct": true, "least_direct_gap_eV": 4.03, "density_g_per_cm3": 3.81, "volume_Å3_per_atom": 13.14, "magnetic_order": "antiferromagnetic", "kind_of_order_is_decided_in_this_method": true, "net_moment_μB_per_formula_unit": 0.0, "dimensions_of_bonding": 3, "is_polar": false, "nearest_neighbours_Å": {"Ge–F": 1.8, "Mn–F": 2.11}, "neighbours": {"Mn": "6 F (4 at 2.11 and 2 at 2.12 Å) [MnF₆ octahedron]", "Ge": "6 F at 1.80 Å [GeF₆ octahedron]", "F1": "1 Ge at 1.80 Å and 1 Mn at 2.11 Å (Ge–F–Mn 146°)", "F2": "1 Ge at 1.80 Å and 1 Mn at 2.11 Å (Ge–F–Mn 146°)", "F3": "1 Ge at 1.80 Å and 1 Mn at 2.12 Å (Ge–F–Mn 146°)"}, "shortest_distances_of_other_pairs_Å": {"Mn–Ge": 3.75}, "lowest_mixture_of_other_formulas": [{"formula": "GeF4", "space_group": "Cmce", "share_of_atoms": 0.625, "formation_energy_eV_per_atom": -2.549, "structure_is_from": "our own calculations"}, {"formula": "MnF2", "space_group": "P4_2/mnm", "share_of_atoms": 0.375, "formation_energy_eV_per_atom": -2.953, "structure_is_from": "the Materials Project"}], "energy_above_that_mixture_meV_per_atom": -118}, "structure": {"cell": {"a": 5.173, "b": 5.417, "c": 9.096, "beta": 124.39}, "sites": [["Mn", "2a", 0, 0, 0], ["Ge", "2d", 0.5, 0, 0.5], ["F", "4e", 0.163, 0.1773, 0.4468], ["F", "4e", 0.2771, 0.7197, 0.4477], ["F", "4e", 0.3791, 0.0229, 0.2718]], "relaxed_in": "r²SCAN+U (U = 1.7 eV on Mn)", "before_relaxation": {"source": "a calculated one from the Alexandria database", "space_group": "P2_1/c", "cell": {"a": 5.313, "b": 5.508, "c": 9.312, "beta": 124.61}, "sites": [["Mn", "2a", 0, 0, 0], ["Ge", "2d", 0.5, 0, 0.5], ["F", "4e", 0.1729, 0.1832, 0.4517], ["F", "4e", 0.2744, 0.7236, 0.4525], ["F", "4e", 0.3678, 0.0186, 0.2709]]}}, "notes_on_the_results": {"notes": ["Through its 6 F, Mn shares corners with 6 Ge. Through its 6 F, Ge shares corners with 6 Mn.", "The GeF₄ in the mixture lies 4 meV per atom below a measured form, which is in space group I-43m (COD 1530188).", "Another structure of this formula, one built by analogy with a form of MnSnF₆, in space group R-3, lies 3 meV per atom below the crystal, which counts as a tie, and its volume is about 3% smaller.", "Occupations of the d shells' natural orbitals, out of 1 for each spin, with U = 1.7 eV on Mn: Mn, majority 1.00 × 3, 0.99 × 2 and minority 0.06 × 2, 0.02 × 3.", "The band gap is direct, at Γ. The valence bands are as high at the zone-boundary point k = (0, 0, 0.5), to within 0.01 eV. Here k is in the reciprocal axes of the conventional cell."]}, "run_times": {"relaxation_and_ground_state": ["The learned potential PET-OMat, first guess at the structure, which DFT may not use (16 atoms): 11 s on 4 vCPUs (AMD EPYC).", "r²SCAN+U single point, 3 runs (16 atoms, 48 k-points, spin-polarised): from 10 s to 15 s (both of those: light settings) on 4 vCPUs (AMD EPYC), summing to 39 s.", "r²SCAN+U single point, 9 runs (spin-polarised): from 6 s (16 atoms, 48 k-points, light settings) to 20 s (16 atoms, 200 k-points) on 16 vCPUs, summing to 1.8 min.", "r²SCAN+U relaxation (16 atoms, 48 k-points, spin-polarised, 7 steps): 15 s on 16 vCPUs (AMD EPYC).", "r²SCAN+U single point with band energies, 2 runs (16 atoms, 200 k-points, spin-polarised): 18 s (bands at 29 k-points) and 29 s (bands at 154 k-points) on 16 vCPUs (AMD EPYC).", "Together these used 48 vCPU-minutes."]}}